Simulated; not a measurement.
{"formula": "SmRu4B4", "space_group": "I4_1/acd", "property": "orbital make-up of the electronic states", "method": {"name": "r²SCAN, with Löwdin's projections of the states", "program": "our DFT code", "known_error": "In our tests on 61 crystals, our DFT code and VASP agreed within 0.05 eV on a centre and 1 point on a share nine times in ten, but another choice of orbitals often changes a share by 10 to 60% of itself, and typically moves a centre by 0.1 eV, or by 0.3 for an early metal's d and 0.7 for a metal's p."}, "notes": ["Our DFT code projects the states on free atoms' orbitals, made orthogonal by Löwdin's method, and our own script averages over energy, so counts and shares are approximate.", "A shell's centre is the mean energy of the middle 80% of its filled states, over all its element's atoms, and its marks are the means around their 10% and 90% points. Its count includes its share of the bonds, so a formally empty shell has one too.", "Energies are from the Fermi level, and states are counted down to −12 eV, or −17 for Sm 5d and B 2p. A shell may have gaps between its marks, so its centre is a mean and needn't be a level. Weight in a distant band can pull a mark far out, and the centre too.", "Densities of states are of both spins, and are converged to about 5%, except beside narrow peaks and in dips. Those at the Fermi level are averaged over about 0.1 eV, so beside a steep edge they take in its tail.", "The rest of the states lies in shells that aren't named, such as most elements' outer s, or in no orbital, as between the atoms. Most metals' empty p shells aren't projected on, so their neighbours' counts and shares take in part of that weight.", "The d shell of Sm is wide enough to take in part of the neighbours' states, so its weight in the filled states and at the Fermi level can be too high.", "The remaining notes are on the crystal's structure and ground state.", "A real form can lie above another if it is made at high pressure or temperature. DFT can also misrank two forms, as r²SCAN puts rutile above anatase, and hcp Co above bcc.", "Sm is calculated as trivalent, with its 4f electrons held in the core, so their moment and levels are left out. Its PAW file is pslibrary's, regenerated with an added f projector that was set by agreement with VASP."], "caution": "The crystal's structure or ground state is in some doubt; see the notes after the results.", "values": {"filled_shells": {"Sm 5d": {"electrons_per_atom": 2.1, "centre_eV": -2.94, "lower_mark_eV": -7.9, "upper_mark_eV": -0.3}, "Ru 4d": {"electrons_per_atom": 7.2, "centre_eV": -2.77, "lower_mark_eV": -5.9, "upper_mark_eV": -0.5}, "B 2p": {"electrons_per_atom": 2.4, "centre_eV": -4.13, "lower_mark_eV": -7.2, "upper_mark_eV": -1.4}}, "states_at_the_fermi_level_per_eV_per_atom": 0.76, "mean_states_per_eV_per_atom_in_ranges_from_the_fermi_level": {"−1.5 to 0 eV": 0.81, "−0.3 to 0 eV": 0.92, "0 to 0.3 eV": 0.37, "0 to 1.5 eV": 0.27}, "shares_at_the_fermi_level_percent": {"Ru 4d": 73, "B 2p": 13, "Sm 5d": 7, "the rest": 7}, "states_at_the_fermi_level_per_eV_per_atom_of_its_element": {"Sm 5d": 0.5, "Ru 4d": 1.26, "B 2p": 0.22}}, "structure": {"origin_choice": 2, "cell": {"a": 7.485, "c": 15.034}, "sites": [["Sm", "8b", 0, 0.25, 0.125], ["Ru", "32g", 0.1154, 0.1038, 0.4366], ["B", "32g", 0.1429, 0.0834, 0.2935]], "relaxed_in": "r²SCAN", "starting_structure": "a calculated one from the Materials Project"}, "ground_state": {"method": "r²SCAN", "program": "our DFT code", "energy_above_hull_meV_per_atom": 16, "magnetic_order_without_4f_moments": "none"}, "notes_on_the_results": {"notes": ["Within 1.5 eV of the Fermi level the density of states, per eV and atom and averaged over about 0.1 eV, is highest (0.97) at −0.25 eV. It stays above half of that from −2.78 to +0.13 eV, which reaches beyond those 1.5 eV. Within 1.5 eV of the Fermi level it is lowest (0.026) at +0.45 eV.", "The remaining notes are on the crystal's structure and ground state.", "Another structure of this formula, one built by analogy with a form of SmOs₄B₄, in space group P4_2/n, lies 16 meV per atom below the crystal."]}, "run_times": {"this_property": ["Our DFT code, r²SCAN single point with density of states (36 atoms, 6×6×6 k-mesh, 10×10×10 k-mesh for the density of states): 1.7 min on 16 vCPUs (AMD EPYC)."]}}